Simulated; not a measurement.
{"formula": "KMg4AsP2", "space_group": "P4/mmm", "property": "refractive index and optical absorption", "method": {"name": "r²SCAN by independent particles, moved to HSE06's gap, without excitons, local fields, phonons or spin–orbit coupling", "program": "dft", "known_error": "In our tests on 54 crystals with direct gaps over 1.2 eV, it missed the refractive index measured below the gap by 3% on average, while Abbe numbers were about a quarter too high, and absorption near the edge was often only half the measured."}, "notes": ["The onsets share the error of HSE06's gap. In our tests on 150 semiconductors to which it gave 1 to 4 eV, HSE06 missed the measured gap by 0.3 eV on average, and was up to about 1 eV too narrow in ionic ones.", "The remaining notes are on the crystal's structure and ground state.", "The gap in r²SCAN is typically 20 to 30% too narrow, by our tests."], "values": {"refractive_index_at_long_wavelengths": 2.54, "electronic_permittivity": 6.44, "refractive_index_at_589_nm": 2.8, "refractive_index_at_589_nm_by_polarisation": {"across c": 2.82, "along c": 2.77}, "birefringence_at_long_wavelengths": 0.037, "birefringence_at_589_nm": 0.057, "abbe_number": null, "onset_of_direct_absorption_at_1_per_μm_eV": 2.37, "onset_above_band_gap_eV": 0.67, "onset_of_direct_absorption_at_10_per_μm_eV": 3.34, "direct_absorption_at_589_nm_per_μm": 0, "efficiency_of_an_ideal_solar_cell_0.5_μm_thick_by_direct_absorption_percent": 9.7}, "structure": {"cell": {"a": 4.375, "c": 10.229}, "sites": [["K", "1a", 0, 0, 0], ["Mg", "4i", 0, 0.5, 0.3348], ["As", "1b", 0, 0, 0.5], ["P", "2h", 0.5, 0.5, 0.2118]], "relaxed_in": "r²SCAN", "starting_structure": "a calculated one from the Alexandria database"}, "ground_state": {"method": "r²SCAN", "program": "dft", "energy_above_hull_meV_per_atom": 59, "magnetic_order": "none"}, "notes_on_the_results": {"notes": ["Every transition is moved up by 0.28 eV, which makes the least direct gap 2.11 eV, as in HSE06. The band gap in HSE06 is 1.70 eV, and without phonons nothing is absorbed between the two.", "The transition across r²SCAN's least direct gap, at M, is forbidden or nearly so: its Kane energy 2|p|²/m is under 0.01 eV. The first transition at that point whose mean Kane energy is 1 eV or more lies 1.31 eV higher.", "Some polarisation reaches 1 per μm at 2.34 eV, and at 2.77 eV all of them do, a spread of 0.42 eV. By axis, it is first reached at 2.34 eV across c and 2.77 eV along c.", "Up to 9 eV, the mean ε₂, smoothed by 0.1 eV, has a peak of 16 at 4.4 eV.", "The mean index rises by 0.2365 from 656 to 486 nm, for an Abbe number of 7.6, which doesn't count, since the crystal absorbs at or near those wavelengths.", "Sunlight (AM1.5G) offers 22.5 mA/cm² above the band gap of 1.70 eV, of which a film 500 nm thick on a mirror, with no reflection at its front, absorbs 7.7 by direct transitions. With only the radiative loss of a perfect absorber with that gap, a film's efficiency would be 9.7%. With so indirect a gap a real film also absorbs with a phonon's help, as silicon does, and could be far more efficient."]}, "run_times": {"this_property": ["HSE06 single point with band energies (8 atoms, 72 k-points, bands at 4 k-points): 12 s on 16 vCPUs (Intel Xeon).", "r²SCAN single point with independent-particle optics (8 atoms, 100 k-points, 50-point k-mesh for the optics, 74 bands, k·p interpolation between the k-points): 41 s on 4 vCPUs (Intel Xeon).", "r²SCAN single point with independent-particle optics (8 atoms, 100 k-points, 1 k-point for the optics, 15 empty bands): 9 s on 4 vCPUs (Intel Xeon).", "Together these used 6.5 vCPU-minutes."]}}